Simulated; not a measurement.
{"formula": "V3Ga", "space_group": "Pm-3n", "property": "sound speeds, the Debye temperature, and rough estimates of the thermal conductivity", "method": {"name": "Christoffel's equation for sound, starting from the crystal as relaxed in BEEF-vdW", "program": "VASP 6.6.1", "in_general": "The elastic constants, from strained cells in the ground state's own method, give the speeds and the Debye temperature. Cahill's model gives the conductivity of a glass, and Slack's formula a rough one for the crystal, with no scattering calculated and the anharmonicity guessed from Poisson's ratio. In our test on 51 measured crystals, with r²SCAN's elastic constants, Slack's was typically off by a factor of 2.6, either way. The ground state's own program gives the stresses. Our own scripts fit the elastic constants to them, and apply the published formulas."}, "structure": {"cell": {"a": 4.791}, "sites": [["V", "6c", 0.25, 0, 0.5], ["Ga", "2a", 0, 0, 0]], "relaxed_in": "BEEF-vdW", "starting_structure": "a calculated one from the Materials Project"}, "values": {"longitudinal_sound_speed_of_a_polycrystal_in_km/s": null, "shear_sound_speed_of_a_polycrystal_in_km/s": null, "Debye_mean_of_the_sound_speeds_in_km/s": null, "highest_sound_speed_in_any_direction_in_km/s": null, "lowest_sound_speed_in_any_direction_in_km/s": null, "acoustic_impedance_of_a_polycrystal_in_MRayl": null, "Debye_temperature_from_the_elastic_constants_in_K": null, "least_lattice_thermal_conductivity_at_300_K_by_Cahill's_model_in_W/(m_K)": null, "lattice_thermal_conductivity_at_300_K_by_Slack's_formula_in_W/(m_K)": null}, "notes_on_the_results": {"notes": ["Sound, from the elastic constants by VASP's BEEF-vdW: not settled. A strained cell lies 0.9 meV per atom higher than it would if its stress were linear in the strain, so the stresses give no reliable elastic constants. That can happen where a strain lets an open shell's orbitals or spins settle into another state, or where the crystal is near an instability."]}, "run_times": {"this_calculation": ["The learned potential PET-OMat, finite-difference Hessian to precondition DFT's relaxation, 3 runs (8 atoms): 1 to 8 s each on 4 vCPUs (Intel Xeon), summing to 17 s.", "VASP, BEEF-vdW relaxation in a fixed cell for the elastic constants, 3 runs (8 atoms, 14×14×14 k-mesh, spin-polarised): from 4.0 min (1 step) to 1.7 h (5 steps) on 16 vCPUs (AMD EPYC), summing to 3.2 h.", "Together these used 52 vCPU-hours."]}}